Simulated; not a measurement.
{"material": "amorphous ZrO₂", "defect": "interstitial Cl", "method": "These results are calculated by density functional theory, in the hybrid HSE06 unless a key names another functional. The film is modelled by 6 periodic cells, with no surface, which were chosen from 12 for a low energy and a wide gap. First the learned potential PET-MAD-S 1.6 quenched them from the melt at about 70 K/ps, with springs to keep hot anions from pairing. r²SCAN then aged each by keeping whichever of over 100 local disturbances lowered it, and r²SCAN+rVV10 relaxed it to zero stress. Plain r²SCAN then relaxed its atoms once more. Each site is a random hollow of a cell. The film only relaxes about the defect, and isn't melted or annealed with it, so an impurity that was there during growth may be bonded otherwise. The search can move the defect by a bond or more, and to another place at each charge. Our plane-wave PAW DFT code relaxed each charge at fixed volume and spin, first in r²SCAN (500 eV) from distorted starts and from the neighbouring charges' structures, and then in HSE06 (450 eV) from the best of those, at Γ. Spin–orbit coupling and zero-point motion are left out. Charged cells have Kumagai and Oba's correction, and vertical levels that of Gake et al., both in our own code, with the film's dielectric constants from perturbation theory in r²SCAN, at Γ in one to three of its cells.", "known_error": "In our tests, mostly on vacancies, H and main-group guests in oxides and nitrides, a site's thermodynamic level in HSE06 moved by 0.05 eV in VASP at the same structures (root mean square), by 0.2 in a cell four times as large, and by 0.2 with 60% more starts, which moved a mean of six sites by 0.1. Most hardly moved, and a few by 1 eV or more. Those starts moved HSE06's vertical levels by 0.4 eV, and formation energies in both HSE06 and r²SCAN by 0.2, apart from two sites in Si₃N₄. Where we compared them, HSE06's gaps of such cells lay from about 1.5 eV under measured ones (SiO₂ and AlN) to about 1 over (Nb₂O₅), so whether a level near an edge is in a real film's gap isn't settled.", "check_against_measurements": "In HSE06, eleven vertical levels in amorphous oxides were 0.9 eV from measured absorption, photoemission and detrapping energies (root mean square), which misses our bar of 0.6, though an absorption also has the attraction that these leave out. The error in a change was 1.2 eV, against 2.1 for predicting none. HSE06's thermodynamic levels in two silicate glasses failed against redox potentials in melts: under 80% of pairs were in order, and changes were worse than predicting none. A melt compensates each charge and these cells don't, and the errors follow the defect's charge, by about 1 eV for each unit.", "definitions": "A level is the Fermi level at which two relaxed charges are equal in energy, whatever barrier lies between them. A vertical level keeps the atoms of its first charge, and has no attraction between electron and hole. Each method's edges are its own highest filled and lowest empty levels of the same cell with nothing added. They can be tail states, and they and the film's own traps can lie on the miscoordinated atoms that a fast quench leaves. U is the level at which a charge gains an electron less that at which it loses one. It is given only at sites where every carrier is on or beside the defect, so its mean needn't be the difference of the mean levels. A carrier counts as spread if under about half of it lies in a sphere of 15 atoms' volume. So small a cell can't hold a shallow, hydrogen-like state. A state with no unpaired electron is spin-restricted. Each method has its own state of each charge, which is the lowest that it found, except that one with a spread carrier has to be 0.7 eV lower to count, and one with a carrier trapped elsewhere 0.5 eV. Charges that weren't tried can be lower, as the film itself can trap further carriers. A bond is any contact within 0.45 Å of the covalent radii's sum that no third atom bridges at over 80°. Formation energies have the Fermi level at the method's own valence edge, and exchange atoms with Cl₂ molecules. They leave out what the glass itself gained, where undoing the defect shows a gain. An atom's spin or share is that in its Voronoi cell.", "charges_tried": ["+1", "0", "−1"], "site": "4 of 6", "place_angstrom": [2.98, 7.52, 9.66], "the_host_cells_atoms_by_number_of_bonds_in_r2scan": {"O": {"2": 1, "3": 39, "4": 31, "5": 1}, "Zr": {"5": 1, "6": 10, "7": 18, "8": 6, "9": 1}}, "structure_before_relaxing_made_from_the_r2scan_host": {"lattice_angstrom": [[11.041, -0.107, 0.122], [-0.105, 10.782, 0.028], [0.122, 0.026, 10.953]], "positions_angstrom": {"O1": [5.51, 8.08, 8.32], "O2": [8.86, 9.59, 6.84], "O3": [7.61, 2.28, 3.08], "O4": [1.16, 2.98, 8.62], "O5": [11.15, 0.5, 3.02], "O6": [10.38, 8.75, 3.16], "O7": [1.52, 3.02, 2.98], "O8": [6.47, 6.99, 5.69], "O9": [3.62, 4.67, 4.07], "O10": [1.68, 5.75, 6.64], "O11": [10.13, 2.62, 3.97], "O12": [0.01, 10.02, 5.31], "O13": [8.97, 2.96, 6.81], "O14": [3.44, 6.19, 1.74], "O15": [5.95, 10.81, 1.0], "O16": [10.96, 1.45, 0.61], "O17": [1.36, 7.7, 2.43], "O18": [6.65, 10.37, 7.87], "O19": [3.98, 9.47, 10.57], "O20": [6.3, 4.5, 7.44], "O21": [0.98, 7.93, 10.6], "O22": [0.72, 5.46, 1.34], "O23": [4.55, 5.43, 10.55], "O24": [4.47, 9.23, 6.11], "O25": [5.47, 8.26, 1.84], "O26": [9.02, 11.32, 9.09], "O27": [6.74, 1.75, 6.03], "O28": [7.2, 5.17, 1.77], "O29": [3.93, 6.95, 5.13], "O30": [5.68, 6.32, 3.46], "O31": [2.52, 0.99, 10.52], "O32": [7.64, -1.32, 10.39], "O33": [5.76, 2.84, 0.75], "O34": [9.82, 8.29, 8.94], "O35": [1.56, 7.88, 5.03], "O36": [2.75, 9.08, 8.3], "O37": [1.91, 10.08, 1.52], "O38": [4.08, 3.5, 6.29], "O39": [7.22, 4.72, 9.86], "O40": [0.88, 5.55, 4.19], "O41": [8.94, 8.22, 0.98], "O42": [7.56, 8.13, 3.37], "O43": [6.88, 9.59, 5.28], "O44": [6.84, 4.45, 4.73], "O45": [9.06, 0.79, 5.12], "O46": [0.67, 7.89, 7.31], "O47": [8.34, 10.53, 2.71], "O48": [5.5, -0.41, 3.36], "O49": [9.83, 6.15, 10.54], "O50": [5.21, 0.97, 9.47], "O51": [3.99, 3.34, 8.91], "O52": [4.86, 1.91, 4.15], "O53": [9.47, 3.35, 9.7], "O54": [9.57, 6.08, 2.7], "O55": [1.84, 5.56, 9.3], "O56": [7.26, 2.23, 8.6], "O57": [9.19, 7.46, 5.36], "O58": [6.47, 7.07, 10.67], "O59": [8.13, 1.59, 0.54], "O60": [2.18, 0.72, 4.27], "O61": [10.13, 5.5, 7.65], "O62": [3.83, 1.21, 1.72], "O63": [4.37, 0.84, 7.04], "O64": [9.39, 4.86, 4.84], "O65": [3.43, 8.74, 3.34], "O66": [2.5, 3.34, 0.59], "O67": [1.54, 2.87, 5.88], "O68": [10.7, 0.94, 7.19], "O69": [9.55, 3.51, 1.63], "O70": [7.68, 6.7, 8.24], "O71": [0.52, 10.59, 9.18], "O72": [4.08, 5.98, 7.49], "Zr73": [10.72, 9.62, 7.65], "Zr74": [2.8, 7.58, 6.77], "Zr75": [7.3, 9.25, 1.59], "Zr76": [3.0, 2.78, 4.47], "Zr77": [8.45, 4.33, 8.25], "Zr78": [0.15, 6.69, 9.0], "Zr79": [5.44, 2.51, 7.7], "Zr80": [7.26, 0.61, 10.04], "Zr81": [8.38, 7.53, 10.12], "Zr82": [1.66, 1.44, 1.62], "Zr83": [7.89, 3.7, 0.48], "Zr84": [10.78, 4.38, 3.03], "Zr85": [10.85, 1.71, 9.5], "Zr86": [5.32, 11.05, 5.41], "Zr87": [4.04, 9.83, 1.67], "Zr88": [5.87, 1.57, 2.38], "Zr89": [5.1, 5.24, 5.52], "Zr90": [5.41, 8.26, 4.19], "Zr91": [10.85, 6.29, 5.84], "Zr92": [1.23, 9.45, 3.61], "Zr93": [1.96, 9.71, 10.28], "Zr94": [7.88, 6.15, 3.91], "Zr95": [2.4, 4.1, 7.58], "Zr96": [9.0, 9.47, 4.52], "Zr97": [2.4, 5.25, 0.23], "Zr98": [5.48, 6.19, 1.32], "Zr99": [2.59, 6.54, 3.58], "Zr100": [8.26, 3.01, 4.91], "Zr101": [0.26, 1.38, 5.06], "Zr102": [9.49, 1.45, 2.2], "Zr103": [7.15, 8.35, 7.05], "Zr104": [4.1, 2.28, 10.67], "Zr105": [10.69, 7.28, 1.55], "Zr106": [8.44, 0.9, 7.16], "Zr107": [4.62, 9.93, 8.41], "Zr108": [5.67, 6.0, 8.92], "Cl109": [2.98, 7.52, 9.66]}}, "gap_in_hse06_ev": 4.98, "gap_in_r2scan_ev": 3.82, "levels": [{"charges": "+1/0", "above_valence_edge_in_hse06_ev": 1.55, "below_conduction_edge_in_hse06_ev": 3.42, "above_valence_edge_in_r2scan_ev": 0.58}, {"charges": "0/−1", "above_valence_edge_in_hse06_ev": 1.13, "below_conduction_edge_in_hse06_ev": 3.85, "above_valence_edge_in_r2scan_ev": 0.48}, {"charges": "+1/−1", "above_valence_edge_in_hse06_ev": 1.34, "below_conduction_edge_in_hse06_ev": 3.64, "above_valence_edge_in_r2scan_ev": 0.53}], "vertical_levels": [{"from_charge": "+1", "to_charge": "0", "above_valence_edge_in_hse06_ev": 4.92, "below_conduction_edge_in_hse06_ev": 0.06}, {"from_charge": "0", "to_charge": "−1", "above_valence_edge_in_hse06_ev": 2.75, "below_conduction_edge_in_hse06_ev": 2.23}], "u_by_charge_in_hse06_ev": {"0": -0.43}, "states_in_hse06": [{"charge": "+1", "unpaired_electrons": 0, "carriers": "on or beside the defect", "lowest_of_the_charges_tried_at_fermi_levels": "below 1.34 eV", "formation_energy_in_hse06_ev": 0.23, "formation_energy_in_r2scan_ev": 0.72, "correction_included_in_hse06_ev": 0.26, "bonds_of_the_added_Cl": "O at 1.70, Zr at 2.83 Å", "new_bonds_between_anions": ["O19–Cl109 at 1.70 Å"], "other_minima": [{"uncorrected_energy_over_this_in_hse06_ev": 0.34, "unpaired_electrons": 0}, {"uncorrected_energy_over_this_in_hse06_ev": 0.66, "unpaired_electrons": 2, "carriers": "some trapped elsewhere in the film"}], "unpaired_electrons_tried_in_either_method": [0, 2], "starts": {"HSE06": 3, "r²SCAN": 20}, "largest_force_ev_per_angstrom": 0.027, "relaxed_positions_of_atoms_that_moved_over_0.15_angstrom": {"O1": [5.76, 8.09, 8.26], "O2": [8.88, 9.77, 6.63], "O14": [3.46, 5.91, 1.89], "O19": [4.0, 9.31, 10.63], "O21": [0.78, 8.05, 10.53], "O28": [7.08, 5.03, 1.75], "O31": [2.59, 0.8, 10.54], "O34": [9.37, 8.33, 8.53], "O39": [7.13, 4.58, 9.84], "O55": [1.79, 5.46, 9.4], "O58": [6.61, 6.94, 10.73], "O66": [2.49, 3.17, 0.54], "O70": [7.7, 6.48, 8.28], "Zr87": [4.01, 9.83, 1.83], "Zr93": [1.88, 9.69, 10.14], "Zr97": [2.4, 5.08, 0.33], "Zr103": [7.5, 8.27, 7.08], "Zr104": [4.1, 2.12, 10.63], "Zr107": [4.76, 9.9, 8.13], "Cl109": [3.96, 7.61, 10.53]}}, {"charge": "0", "unpaired_electrons": 1, "carriers": "on or beside the defect", "formation_energy_in_hse06_ev": 1.78, "formation_energy_in_r2scan_ev": 1.31, "bonds_of_the_added_Cl": "Zr at 2.60, Zr at 2.75, Zr at 2.81, Zr at 3.02 Å", "atoms_with_most_spin": [{"atom": "O19", "spin": 0.66, "from_the_added_atom_angstrom": 2.2, "bonds": "Zr at 2.20, Zr at 2.25, Zr at 2.27 Å"}, {"atom": "Cl109", "spin": 0.23}], "other_minima": [{"uncorrected_energy_over_this_in_hse06_ev": 0.28, "unpaired_electrons": 1}], "unpaired_electrons_tried_in_either_method": [1], "starts": {"HSE06": 2, "r²SCAN": 22}, "largest_force_ev_per_angstrom": 0.042, "relaxed_positions_of_atoms_that_moved_over_0.15_angstrom": {"O1": [5.67, 8.08, 8.28], "O2": [8.85, 9.75, 6.67], "O9": [3.6, 4.7, 4.22], "O14": [3.48, 5.86, 1.92], "O19": [4.12, 9.84, 10.43], "O21": [0.62, 8.14, 10.5], "O23": [4.6, 5.22, 10.63], "O34": [9.38, 8.31, 8.59], "O70": [7.64, 6.5, 8.29], "Zr103": [7.42, 8.28, 7.11], "Zr107": [4.72, 9.92, 8.24], "Cl109": [3.45, 7.76, 10.9]}}, {"charge": "−1", "unpaired_electrons": 0, "lowest_of_the_charges_tried_at_fermi_levels": "above 1.34 eV", "formation_energy_in_hse06_ev": 2.91, "formation_energy_in_r2scan_ev": 1.79, "correction_included_in_hse06_ev": -0.12, "bonds_of_the_added_Cl": "Zr at 2.59, Zr at 2.69, Zr at 2.81, Zr at 3.04 Å", "other_minima": [{"uncorrected_energy_over_this_in_hse06_ev": 0.15, "unpaired_electrons": 0}], "unpaired_electrons_tried_in_either_method": [0], "starts": {"HSE06": 2, "r²SCAN": 14}, "largest_force_ev_per_angstrom": 0.021, "relaxed_positions_of_atoms_that_moved_over_0.15_angstrom": {"O1": [5.69, 8.14, 8.32], "O2": [8.85, 9.78, 6.6], "O9": [3.61, 4.7, 4.25], "O14": [3.52, 5.78, 1.94], "O16": [10.85, 1.52, 0.73], "O19": [3.92, 10.31, 10.39], "O21": [0.63, 8.1, 10.45], "O23": [4.64, 5.3, 10.59], "O28": [7.07, 5.04, 1.73], "O31": [2.08, 1.04, 10.49], "O33": [5.68, 2.67, 0.66], "O34": [9.31, 8.36, 8.5], "O45": [9.06, 0.89, 4.99], "O50": [5.43, 1.08, 9.28], "O51": [3.89, 3.13, 8.92], "O55": [1.84, 5.43, 9.39], "O56": [7.38, 2.28, 8.52], "O62": [3.77, 1.07, 1.67], "O66": [2.6, 3.14, 0.59], "O70": [7.65, 6.52, 8.28], "O71": [0.46, 10.52, 9.05], "Zr78": [0.25, 6.57, 8.98], "Zr85": [10.93, 1.66, 9.62], "Zr94": [7.92, 6.23, 4.07], "Zr97": [2.54, 5.05, 0.3], "Zr103": [7.42, 8.33, 7.12], "Zr104": [4.01, 1.83, 10.58], "Zr107": [4.71, 9.98, 8.3], "Cl109": [3.41, 7.76, 10.94]}}]}